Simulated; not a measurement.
{"formula": "BaIrB", "space_group": "P4/nmm", "property": "magnetic moments under pressure", "method": {"name": "r²SCAN+rVV10, from cells of slightly less and more volume with the shape and atoms relaxed, at 0 K", "program": "dft", "known_error": "In our tests of r²SCAN on three strongly magnetic metals, the net moment's fall with pressure was within 12% of the measured one in two of them, but three times too small in YFe₂, and in 29 crystals whose d ln m/d ln V was 1 or more, another meta-GGA found no magnetic order in half, and typically differed by a factor of two in the rest."}, "notes": ["Its molecules, chains or layers are only weakly bound to one another, so the modulus, and any slope per GPa, is rough.", "The values leave out spin–orbit coupling."], "caution": "The crystal's structure or ground state is in some doubt; see the notes after the results.", "structure": {"origin_choice": 2, "cell": {"a": 3.929, "c": 9.631}, "sites": [["Ba", "2c", 0.25, 0.25, 0.286], ["Ir", "2a", 0.75, 0.25, 0], ["B", "2c", 0.25, 0.25, 0.9152]], "relaxed_in": "r²SCAN+rVV10", "starting_structure": "a calculated one from the Alexandria database"}, "values": {"log_moment_slope_with_log_volume": -0.83, "hydrostatic_bulk_modulus_GPa": 39.6}, "ground_state": {"method": "r²SCAN+rVV10", "program": "dft", "energy_above_hull_meV_per_atom": 23, "magnetic_order": "antiferromagnetic"}, "notes_on_the_results": {"notes": ["With 2% less and more volume (steps of 0.02 in ln V), and the shape and atoms relaxed, in the same magnetic order, the pressure changes by +0.84 and −0.75 GPa, which is a bulk modulus of 39.6 GPa. Each 1% of volume changes a by 0.13% and c by 0.75%.", "The integral of the spin density's size, which is 0.18 μB per atom, changes by +1.60% when squeezed and by −1.70% when stretched, so d ln m/d ln V is −0.83.", "The remaining notes are on the crystal's structure and ground state.", "The crystal lies 23 meV per atom above another structure of this formula, one built by analogy with a form of CaIrB, in space group Cmce.", "Only some starts reach its moments, and DFT often gives such a metal moments that the real one lacks, so this one's may not be real.", "Spin–orbit coupling takes the ground state's density of states at the Fermi level from 0.24 to 0.45 per eV per atom."]}, "run_times": {"this_property": ["r²SCAN+rVV10 relaxation in a fixed cell, 5 runs (6 atoms, 588 k-points, spin-polarised): from 23 s (1 step) to 32 s (4 steps) on 16 vCPUs (AMD EPYC), summing to 2.3 min."]}}